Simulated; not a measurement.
{"formula": "Li3Mg(CO3)(PO4)", "space_group": "P2_1", "property": "band gap", "method": {"name": "HSE06, without phonons or spin–orbit coupling, but for the values that name the coupling", "program": "dft"}, "structure": {"cell": {"a": 4.966, "b": 6.391, "c": 8.263, "beta": 91.89}, "sites": [["Li", "2a", 0.0265, 0, 0.0021], ["Li", "2a", 0.4118, 0.2808, 0.8298], ["Li", "2a", 0.4369, 0.1195, 0.4819], ["Mg", "2a", 0.0488, 0.765, 0.7253], ["C", "2a", 0.4741, 0.2699, 0.1339], ["P", "2a", 0.0453, 0.7648, 0.3334], ["O", "2a", 0.0491, 0.0736, 0.7672], ["O", "2a", 0.0722, 0.4531, 0.7637], ["O", "2a", 0.084, 0.2505, 0.5004], ["O", "2a", 0.2256, 0.2595, 0.0843], ["O", "2a", 0.3527, 0.7831, 0.3549], ["O", "2a", 0.3401, 0.7827, 0.9706], ["O", "2a", 0.4636, 0.7661, 0.7147]], "relaxed_in": "r²SCAN", "starting_structure": "a calculated one from the Alexandria database"}, "values": {"band_gap_eV": 7.49, "gap_type": "direct", "valence_top_at": "Γ", "conduction_bottom_at": "Γ", "least_direct_gap_eV": 7.49, "band_gap_with_spin_orbit_eV": 7.49}, "ground_state": {"method": "r²SCAN", "program": "dft", "energy_above_hull_meV_per_atom": 52, "band_gap_eV": 6.34, "magnetic_order": "none"}, "notes_on_the_results": {"notes": ["Spin–orbit coupling doesn't change the gap in r²SCAN on this structure, and so is taken not to change HSE06's."], "on_the_method": {"known_error": "In our tests on 19 crystals other than halides to which it gave over 6 eV, HSE06 missed the measured gap, mostly an edge of absorption, by 0.65 eV on average, and was usually too narrow."}}, "run_times": {"this_property": ["HSE06 single point with band energies (26 atoms, 24 k-points, bands at 4 k-points): 28 s on 16 vCPUs (Intel Xeon).", "r²SCAN+SOC single point with band energies (26 atoms, 40 k-points, with a search for the band edges over many further k-points): 89 s on 16 vCPUs (Intel Xeon).", "Together these used 31 vCPU-minutes.", "Of these, the runs added for a study of the band edges with spin–orbit coupling (methods run: r²SCAN+SOC) used 24 vCPU-minutes.", "A calculation may also rest on runs that weren't added for it."]}}